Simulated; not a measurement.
{"formula": "SrCaCuO2Br2", "space_group": "I4mm", "property": "refractive index and optical absorption", "method": {"name": "r²SCAN+rVV10 by independent particles, moved to HSE06's gap, without excitons, local fields, phonons or spin–orbit coupling", "program": "dft", "known_error": "We have no test on magnets, and in our tests on 54 other crystals with direct gaps over 1.2 eV, it missed the refractive index measured below the gap by 3% on average."}, "notes": ["The onsets share the error of HSE06's gap. In our tests on nine magnetic oxides of copper, HSE06's gap was always wider than the measured one, by 1.4 eV on average.", "The remaining notes are on the crystal's structure and ground state.", "Without a U, the gap in r²SCAN+rVV10 of a compound with moments on an open d shell can be several times too narrow.", "r²SCAN+rVV10 can choose the wrong magnetic order, or give one to a crystal that really has none."], "caution": "Some of these results are doubtful; see the notes after them.", "values": {"refractive_index_at_long_wavelengths": 2.0, "electronic_permittivity": 4.0, "refractive_index_at_589_nm": 2.09, "refractive_index_at_589_nm_by_polarisation": {"across c": 2.19, "along c": 1.87}, "birefringence_at_long_wavelengths": 0.224, "birefringence_at_589_nm": 0.314, "abbe_number": 13, "onset_of_direct_absorption_at_1_per_μm_eV": 3.43, "onset_above_band_gap_eV": 0.57, "onset_of_direct_absorption_at_10_per_μm_eV": 3.54, "direct_absorption_at_589_nm_per_μm": 0, "efficiency_of_an_ideal_solar_cell_0.5_μm_thick_by_direct_absorption_percent": 1.3}, "structure": {"cell": {"a": 3.904, "c": 17.301}, "sites": [["Sr", "2a", 0, 0, 0], ["Ca", "2a", 0, 0, 0.1856], ["Cu", "2a", 0, 0, 0.6001], ["O", "4b", 0, 0.5, 0.0995], ["Br", "2a", 0, 0, 0.418], ["Br", "2a", 0, 0, 0.7673]], "relaxed_in": "r²SCAN+rVV10", "starting_structure": "a calculated one from the Open Quantum Materials Database"}, "ground_state": {"method": "r²SCAN+rVV10", "program": "dft", "energy_above_hull_meV_per_atom": 7, "magnetic_order": "antiferromagnetic"}, "notes_on_the_results": {"notes": ["Every transition is moved up by 2.26 eV, which makes the least direct gap 3.42 eV, as in HSE06. The band gap in HSE06 is 2.86 eV, and without phonons nothing is absorbed between the two.", "The transition across r²SCAN+rVV10's least direct gap is forbidden or nearly so: its Kane energy 2|p|²/m is under 0.01 eV. No transition at that point up to 3.0 eV higher has a mean Kane energy of 1 eV.", "Some polarisation reaches 1 per μm at 3.43 eV, and at 4.35 eV all of them do, a spread of 0.92 eV. By axis, it is first reached at 3.43 eV across c and 4.35 eV along c.", "Up to 10 eV, the mean ε₂, smoothed by 0.1 eV, has peaks of 7.0 at 3.7 eV, 2.1 at 4.4 eV, 0.72 at 5.6 eV and 0.79 at 6.8 eV.", "Sunlight (AM1.5G) offers 2.7 mA/cm² above the band gap of 2.86 eV, of which a film 500 nm thick on a mirror, with no reflection at its front, absorbs 0.5 by direct transitions. With only the radiative loss of a perfect absorber with that gap, a film's efficiency would be 1.3%. With so indirect a gap a real film also absorbs with a phonon's help, as silicon does, and could be far more efficient. That is as uncertain as the absorption near the edge.", "The shift exceeds the gap that it corrects, so the strength of the absorption near the edge is uncertain. Where that absorption is strong, the index is uncertain too, even at long wavelengths. In a magnet one shift for all transitions is crude, and those within an ion's own shell, which colour many such crystals, are missing. Local fields would lower the index and the absorption most for light polarised perpendicular to its layers. In our tests on four layered semiconductors, that index less the one within the layers was 0.2 to 0.6 too high, so a large birefringence may be half the real one, and a small one many times too small or of the wrong sign."]}, "run_times": {"this_property": ["HSE06 single point with band energies (14 atoms, 32 k-points, bands at 4 k-points, spin-polarised): 58 s on 16 vCPUs (Intel Xeon).", "r²SCAN+rVV10 single point with independent-particle optics (14 atoms, 200 k-points, 100-point k-mesh for the optics, 137 bands, k·p interpolation between the k-points, spin-polarised): 85 s on 16 vCPUs (Intel Xeon).", "r²SCAN+rVV10 single point with independent-particle optics (14 atoms, 200 k-points, 1 k-point for the optics, 40 empty bands, spin-polarised): 83 s on 16 vCPUs (Intel Xeon).", "Together these used 60 vCPU-minutes."]}}